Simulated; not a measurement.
{"formula": "C12H10ClN3O4", "space_group": "P-1", "property": "electric field gradients and quadrupole couplings", "method": {"name": "r²SCAN+rVV10", "program": "dft", "known_error": "In our tests on 74 crystals, 83 quadrupole couplings of various elements lay typically 10% from the measured ones, and within 25% four times in five, though small ones can be far off."}, "notes": ["The gradients are for atoms at rest. Vzz is the tensor's principal value of largest size. A coupling is the size of eQVzz/h, for the isotope's tabulated quadrupole moment Q (Stone, IAEA, INDC(NDS)-0833, 2021). A site's number counts its element's sites in the structure's order.", "Our tests had no ²H, and no ¹⁴N in a molecule. Where water or a CH₃, NH₃ or NH₄ group turns, a measured coupling is an average, and can be far smaller.", "The remaining notes are on the crystal's structure and ground state.", "In a crystal of molecules, the gap in r²SCAN+rVV10 was typically 35 to 45% narrower than by G₀W₀ in our tests."], "caution": "Some of these results are doubtful; see the notes after them.", "structure": {"cell": {"a": 7.382, "b": 7.482, "c": 12.423, "alpha": 81.91, "beta": 87.57, "gamma": 59.63}, "sites": [["C", "2i", 0.086, 0.2224, 0.4662], ["C", "2i", 0.107, 0.209, 0.578], ["C", "2i", 0.1663, 0.1927, 0.0916], ["C", "2i", 0.2042, 0.2202, 0.9815], ["C", "2i", 0.181, 1.0084, 0.1418], ["C", "2i", 0.2261, 0.256, 0.4012], ["C", "2i", 0.2623, 0.2339, 0.6217], ["C", "2i", 0.2716, 0.2439, 0.7408], ["C", "2i", 0.2551, 0.0605, 0.9189], ["C", "2i", 0.2388, 0.8498, 0.0784], ["C", "2i", 0.2754, 0.8716, 0.9686], ["C", "2i", 0.3955, 0.2641, 0.5479], ["H", "2i", -0.0021, 0.8174, 0.3674], ["H", "2i", 0.0362, 0.7922, 0.57], ["H", "2i", 0.1236, 0.3201, 0.1378], ["H", "2i", 0.1931, 0.3647, 0.9445], ["H", "2i", 0.1483, 0.987, 0.2267], ["H", "2i", 0.2168, 0.2704, 0.3132], ["H", "2i", 0.2989, 0.6245, 0.7256], ["H", "2i", 0.2899, 0.9588, 0.7697], ["H", "2i", 0.3161, 0.7452, 0.9223], ["H", "2i", 0.4138, 0.7216, 0.6523], ["O", "2i", 0.2658, 0.3948, 0.7732], ["O", "2i", 0.1977, 0.6416, 0.2219], ["O", "2i", 0.2982, 0.7548, 0.7026], ["O", "2i", 0.3189, 0.5108, 0.0729], ["N", "2i", 0.2791, 0.0793, 0.8062], ["N", "2i", 0.2535, 0.654, 0.1277], ["N", "2i", 0.381, 0.2731, 0.4416], ["Cl", "2i", 0.4007, 0.7139, 0.4044]], "relaxed_in": "r²SCAN+rVV10", "starting_structure": "a measured one from the Crystallography Open Database"}, "values": {"sites": {"C1": {"Vzz_1e21_V_per_m2": 3.06, "asymmetry": 0.08}, "C2": {"Vzz_1e21_V_per_m2": 3.86, "asymmetry": 0.18}, "C3": {"Vzz_1e21_V_per_m2": 3.17, "asymmetry": 0.04}, "C4": {"Vzz_1e21_V_per_m2": 3.23, "asymmetry": 0.38}, "C5": {"Vzz_1e21_V_per_m2": 2.91, "asymmetry": 0.3}, "C6": {"Vzz_1e21_V_per_m2": 3.11, "asymmetry": 0.8}, "C7": {"Vzz_1e21_V_per_m2": 1.75, "asymmetry": 0.56}, "C8": {"Vzz_1e21_V_per_m2": 2.98, "asymmetry": 0.46}, "C9": {"Vzz_1e21_V_per_m2": -2.86, "asymmetry": 0.17}, "C10": {"Vzz_1e21_V_per_m2": -3.03, "asymmetry": 0.72}, "C11": {"Vzz_1e21_V_per_m2": 2.8, "asymmetry": 0.26}, "C12": {"Vzz_1e21_V_per_m2": -2.6, "asymmetry": 0.39}, "H1": {"Vzz_1e21_V_per_m2": 2.84, "asymmetry": 0.06, "isotope": "2H", "quadrupole_coupling_size_MHz": 0.196, "highest_NQR_line_MHz": 0.15}, "H2": {"Vzz_1e21_V_per_m2": 2.73, "asymmetry": 0.06, "isotope": "2H", "quadrupole_coupling_size_MHz": 0.189, "highest_NQR_line_MHz": 0.144}, "H3": {"Vzz_1e21_V_per_m2": 2.87, "asymmetry": 0.07, "isotope": "2H", "quadrupole_coupling_size_MHz": 0.198, "highest_NQR_line_MHz": 0.152}, "H4": {"Vzz_1e21_V_per_m2": 2.87, "asymmetry": 0.04, "isotope": "2H", "quadrupole_coupling_size_MHz": 0.198, "highest_NQR_line_MHz": 0.151}, "H5": {"Vzz_1e21_V_per_m2": 2.92, "asymmetry": 0.06, "isotope": "2H", "quadrupole_coupling_size_MHz": 0.202, "highest_NQR_line_MHz": 0.154}, "H6": {"Vzz_1e21_V_per_m2": 2.82, "asymmetry": 0.07, "isotope": "2H", "quadrupole_coupling_size_MHz": 0.195, "highest_NQR_line_MHz": 0.15}, "H7": {"Vzz_1e21_V_per_m2": 3.76, "asymmetry": 0.11, "isotope": "2H", "quadrupole_coupling_size_MHz": 0.26, "highest_NQR_line_MHz": 0.202}, "H8": {"Vzz_1e21_V_per_m2": 2.64, "asymmetry": 0.25, "isotope": "2H", "quadrupole_coupling_size_MHz": 0.183, "highest_NQR_line_MHz": 0.148}, "H9": {"Vzz_1e21_V_per_m2": 2.84, "asymmetry": 0.06, "isotope": "2H", "quadrupole_coupling_size_MHz": 0.197, "highest_NQR_line_MHz": 0.151}, "H10": {"Vzz_1e21_V_per_m2": 3.38, "asymmetry": 0.13, "isotope": "2H", "quadrupole_coupling_size_MHz": 0.233, "highest_NQR_line_MHz": 0.183}, "O1": {"Vzz_1e21_V_per_m2": -15.1, "asymmetry": 0.27, "isotope": "17O", "quadrupole_coupling_size_MHz": 9.35, "highest_NQR_line_MHz": 2.77}, "O2": {"Vzz_1e21_V_per_m2": -21.9, "asymmetry": 0.7, "isotope": "17O", "quadrupole_coupling_size_MHz": 13.6, "highest_NQR_line_MHz": 3.77}, "O3": {"Vzz_1e21_V_per_m2": -13.5, "asymmetry": 0.82, "isotope": "17O", "quadrupole_coupling_size_MHz": 8.38, "highest_NQR_line_MHz": 2.28}, "O4": {"Vzz_1e21_V_per_m2": -22.3, "asymmetry": 0.64, "isotope": "17O", "quadrupole_coupling_size_MHz": 13.8, "highest_NQR_line_MHz": 3.88}, "N1": {"Vzz_1e21_V_per_m2": -6.15, "asymmetry": 0.56, "isotope": "14N", "quadrupole_coupling_size_MHz": 3.04, "highest_NQR_line_MHz": 2.71}, "N2": {"Vzz_1e21_V_per_m2": -2.52, "asymmetry": 0.04, "isotope": "14N", "quadrupole_coupling_size_MHz": 1.25, "highest_NQR_line_MHz": 0.948}, "N3": {"Vzz_1e21_V_per_m2": -8.82, "asymmetry": 0.13, "isotope": "14N", "quadrupole_coupling_size_MHz": 4.36, "highest_NQR_line_MHz": 3.42}, "Cl": {"Vzz_1e21_V_per_m2": 35.0, "asymmetry": 0.18, "Vzz_axis": "towards a neighbouring C", "isotope": "35Cl", "quadrupole_coupling_size_MHz": 69.1, "highest_NQR_line_MHz": 34.8}}}, "ground_state": {"method": "r²SCAN+rVV10", "program": "dft", "energy_above_hull_meV_per_atom": 347, "magnetic_order": "none"}, "notes_on_the_results": {"notes": ["By Löwdin's projections, Cl's p orbital along the axis of Vzz holds 1.27 electrons, and the two across it 1.92 each on average. These counts move charge from anions to cations, so they compare only between sites with like neighbours, and to about 0.03 electron. In our tests such counts followed large changes of a gradient, but not always those of about 10%.", "Where the asymmetry is near 1, Vzz's sign and axis say little.", "The remaining notes are on the crystal's structure and ground state.", "Its volume ends 8% smaller than in the measured structure from which it began. The calculation leaves out thermal and zero-point expansion."]}, "run_times": {"this_property": ["r²SCAN+rVV10 single point with electric field gradients (60 atoms, 75 k-points): 30 s on 16 vCPUs (Intel Xeon).", "r²SCAN+rVV10 single point (60 atoms, 75 k-points): 61 s on 16 vCPUs (Intel Xeon).", "Together these used 24 vCPU-minutes."]}}